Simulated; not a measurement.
{"formula": "KRhHF6", "space_group": "P1", "property": "relaxed structure and formation energy", "method": {"name": "r²SCAN", "program": "dft", "known_error": "On oxides and halides in our tests, it missed measured formation enthalpies by 0.07 eV per atom and volumes by 1% on average. Its competing phases and elements may have used any of our builds. Put on one zero, their energies agreed within 0.13 meV per atom in nine of ten, but about one magnetic run in fifty ended in another state."}, "notes": ["The hull is built from a list of measured and predicted phases of these elements, in the same method. Most of those were relaxed by a learned potential and then loosely by DFT, which in a few left the potential's cell as it was.", "In our tests the cohesive energies of 22 transition metals missed by 0.4 eV per atom on average, and a compound carries its elements' errors in proportion.", "A label such as F1 counts that element's sites, in the structure's order.", "The formation energy is relative to bcc K, fcc Rh, H₂ molecules and F₂ molecules.", "Our list of phases has no other structure of this formula, so none was compared.", "The calculation leaves out spin–orbit coupling, which is strong on Rh, and can change or remove the moments, and with them the order and any gap.", "r²SCAN can choose the wrong magnetic order, or give one to a crystal that really has none."], "caution": "Some of these results are doubtful; see the notes after them.", "structure": {"cell": {"a": 4.731, "b": 5.086, "c": 5.281, "alpha": 78.22, "beta": 81.67, "gamma": 96.01}, "sites": [["K", "1a", 0, 0, 0], ["Rh", "1a", 0.5043, 0.542, 0.5454], ["H", "1a", 0.014, 0.3671, 0.3908], ["F", "1a", 0.197, 0.6168, 0.7793], ["F", "1a", 0.2165, 0.2659, 0.4701], ["F", "1a", 0.4219, 0.7782, 0.248], ["F", "1a", 0.5737, 0.2777, 0.8267], ["F", "1a", 0.756, 0.8236, 0.5984], ["F", "1a", 0.8404, 0.446, 0.3019]], "relaxed_in": "r²SCAN", "before_relaxation": {"source": "a calculated one from the Alexandria database", "space_group": "P1", "cell": {"a": 4.794, "b": 5.371, "c": 5.595, "alpha": 76.06, "beta": 70.9, "gamma": 84.48}, "sites": [["K", "1a", 0, 0, 0], ["Rh", "1a", 0.5053, 0.5245, 0.5116], ["H", "1a", 0.081, 0.3293, 0.3812], ["F", "1a", 0.1473, 0.6349, 0.7356], ["F", "1a", 0.2642, 0.2495, 0.4685], ["F", "1a", 0.4468, 0.7428, 0.2037], ["F", "1a", 0.5677, 0.2816, 0.805], ["F", "1a", 0.7157, 0.795, 0.5376], ["F", "1a", 0.8965, 0.3932, 0.2844]]}}, "values": {"formation_energy_eV_per_atom": -2.046, "energy_above_hull_meV_per_atom": 29, "cohesive_energy_eV_per_atom": 3.59, "band_gap_eV": 0.58, "gap_is_direct": false, "least_direct_gap_eV": 0.6, "density_g_per_cm3": 3.5, "volume_Å3_per_atom": 13.55, "magnetic_order": "ferromagnetic", "kind_of_order_is_decided_in_this_method": false, "net_moment_μB_per_formula_unit": 1.0, "dimensions_of_bonding": 3, "is_polar": true, "nearest_neighbours_Å": {"H–F": 1.08, "Rh–F": 1.86, "K–F": 2.65}, "neighbours": {"K": "12 F at 2.65 to 3.30 Å", "Rh": "6 F at 1.86 to 2.06 Å [RhF₆ octahedron, uneven bonds, angles 86 to 96°]", "H": "2 F at 1.08 and 1.22 Å (173° apart)", "F1": "1 Rh at 1.89 Å and 2 K at 2.65 and 3.11 Å", "F2": "1 H at 1.22 Å, 1 Rh at 1.99 Å and 2 K at 2.84 and 3.30 Å", "F3, F4 and F5": "1 Rh at 1.86 to 1.89 Å and 2 K at 2.74 to 3.11 Å", "F6": "1 H at 1.08 Å, 1 Rh at 2.06 Å and 2 K at 2.90 and 3.12 Å"}, "shortest_distances_of_other_pairs_Å": {"K–Rh": 3.65}, "lowest_mixture_of_other_formulas": [{"formula": "K2RhH2F8", "space_group": "P2_1/c", "share_of_atoms": 0.481, "formation_energy_eV_per_atom": -2.228, "structure_is_by_analogy": true}, {"formula": "KRhF6", "space_group": "R-3", "share_of_atoms": 0.296, "formation_energy_eV_per_atom": -2.065, "structure_is_from": "the Materials Project"}, {"formula": "RhF3", "space_group": "R-3c", "share_of_atoms": 0.148, "formation_energy_eV_per_atom": -1.811, "structure_is_from": "the Materials Project"}, {"formula": "HF", "space_group": "Cmc2_1", "share_of_atoms": 0.074, "formation_energy_eV_per_atom": -1.647, "structure_is_from": "our own calculations"}], "energy_above_that_mixture_meV_per_atom": 29}, "notes_on_the_results": {"notes": ["DFT reaches this structure both by itself and after a learned potential has taken the relaxation's first steps. No distortion of lower symmetry was looked for, except any that an order of spins or orbitals brings, so the crystal may be unstable against one.", "The lowest orders that were compared lie within 1 meV per magnetic atom of each other, so in this method the crystal would order only below about 10 K, if at all, unless other pairs of spins couple more strongly.", "The crystal's relaxation moved far from the starting structure.", "The magnetic order is undecided, since the lowest states are too close to rank with confidence.", "The band gap is indirect, from a point near k = (−0.45, 0.12, 0.22) to the zone-boundary point k = (0.5, 0, 0.5). Both edges of the gap belong to the minority spin. The least direct gap within one spin lies at the zone-boundary point k = (0.5, 0, 0.5). Here k is in the reciprocal axes of the conventional cell.", "Without a U, the gap in r²SCAN of a compound with moments on an open d shell can be several times too narrow."]}, "run_times": {"relaxation_and_ground_state": ["The learned potential PET-MAD, first guess at the structure, which DFT may not use (9 atoms): 17 s on 4 vCPUs (Intel Xeon).", "r²SCAN single point, 7 runs (9 atoms): from 16 s (120 k-points, light settings) to 34 s (96 k-points, spin-polarised) on 4 vCPUs (Intel Xeon), summing to 3.0 min.", "r²SCAN single point, 18 runs (spin-polarised): from 8 s (9 atoms, 168 k-points, light settings) to 39 s (9 atoms, 384 k-points) on 16 vCPUs, summing to 4.8 min.", "r²SCAN relaxation, 5 runs (spin-polarised): from 12 s (9 atoms, 96 k-points, 2 steps) to 58 s (18 atoms, 90 k-points, 15 steps) on 16 vCPUs, summing to 2.8 min.", "r²SCAN single point with band energies, 2 runs (9 atoms, 336 k-points, spin-polarised): 25 s (bands at 60 k-points) and 60 s (bands at 539 k-points) on 16 vCPUs.", "Together these used 2.6 vCPU-hours."]}}